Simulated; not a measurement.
{"material": "R32 Ni₃S₂(10-11) on P-6m2 WC(10-10)", "family": "joints between two conductors", "design": {"substrate": "WC", "film": "Ni3S2", "fit": 1}, "method": "One abrupt interface between two stoichiometric slabs in vacuum, at 0 K, with the film strained to the substrate. Indices are on the axes of each space group's standard setting. Each crystal was relaxed beforehand in r²SCAN+rVV10 in VASP. The learned potential PET-MAD ranked its faces and endings, and with D3 chose the arrangement, and but for magnetic metals and some other magnets set the film's thinning and inner displacements and each slab's far face, which DFT holds as they are. r²SCAN+rVV10 in our DFT code (PAW, 480 eV, dipole correction) relaxed up to 6 Å on each side of the interface, and the same atoms of each slab alone, for up to three pairs of endings. The values are those of the pair with the highest work of separation less the cost of its two cuts, which is the potential's less what the bare slabs gain in DFT.", "check_against_measurements": {"summary": "The works were compared with published values for 30 pairs. The 6 pairs of solid elements, whose values rest on estimated surface energies, were 0.27 J/m² off (root mean square), but the 24 of a metal on a carbide, nitride or boride, mostly measured as liquid drops and then raised by 28% (the median by which the solid metals' calculated surface energies exceed their liquids' measured surface tensions), were 1.3 J/m² too high on average, and their differences hardly beat predicting none (1.15 against 1.26 J/m²). The work functions of 41 faces, nearly all of elements, were 0.31 eV off, and 0.11 eV too low on average. Works between other compounds, and the distance, are unchecked. About a fifth of the library was added after this comparison: most of its magnets, ordered alloys and semimetals, every crystal of over 24 atoms, and those with Pr, Nd or a noble gas.", "properties": {"work of separation": {"bar": "missed, with an error in a change of 1.18 J/m², against a bar of 0.45 and 1.44 for predicting no change", "least_change_taken_as_resolved": "1.45 J/m²"}, "contact potential": {"bar": "missed, with an error in a change of 0.41 eV, against a bar of 0.30 and 0.82 for predicting no change", "least_change_taken_as_resolved": "0.45 eV"}}}, "warnings": ["Nothing tests how far the two crystals would react in time, or whether this interface could be grown. Other faces, endings or oxygen contents can give very different values."], "substrate": {"formula": "WC", "space_group": "P-6m2", "lattice_lengths_A": [2.905, 2.905, 2.833], "face": "(10-10)", "cells_in_the_ending": 1, "outer_planes_before_relaxing": "C, W at 0.8 Å, C at 2.5 Å", "on_the_relaxed_bare_face": "each element's outermost atom lies at a depth of 0.0 Å for C and 0.6 Å for W", "bare_work_function_eV": 5.49}, "film": {"formula": "Ni3S2", "space_group": "R32", "lattice_lengths_A": [5.659, 5.659, 7.032], "face": "(10-11)", "cells_in_the_ending": 1, "outer_planes_before_relaxing": "NiS, Ni at 1.0 Å, NiS at 2.0 Å", "on_the_relaxed_bare_face": "each element's outermost atom lies at a depth of 0.0 Å for S and 0.1 Å for Ni", "note": "The lattice lengths are the unstrained crystal's, and the bare levels the strained film's.", "bare_work_function_eV": 4.69}, "fit": "1 cell of Ni₃S₂(10-11) on 2 of WC(10-10), with [01-1-1] along [1-213], in 16.5 Å² and 35 atoms; the film is strained by +1.7% and +0.1% in the plane and −0.8% along its normal", "values": {"work_of_separation_J_per_m2": 2.51, "shortest_distance_across_A": 1.79, "contact_potential_eV": -0.8}, "standard_errors": {}, "definitions": {"work_of_separation_J_per_m2": "The energy to part the interface into two relaxed slabs, with the film still strained.", "shortest_distance_across_A": "The shortest distance between an atom of the substrate and one of the film.", "contact_potential_eV": "The film's work function less the substrate's, on the bare faces that join."}, "search": ["the learned potential PET-MAD, with D3's dispersion, relaxed 32 placings, and has a work of separation of 2.21 J/m² for this one", "WC ends, before relaxing and in one cell of its face, in C, W at 0.8 Å, C at 2.5 Å", "Ni₃S₂ ends, before relaxing and in one cell of its face, in NiS, Ni at 1.0 Å, NiS at 2.0 Å", "Ni₃S₂ is chiral, and the search may have laid it in either hand"], "other_endings": [], "bonding": "shortest distance across 1.79 Å (S–C, the film's atom first); contacts within 1.17 times their covalent radii and 0.7 Å of both atoms' shortest: S–C 6.1 per nm² at 1.79 Å, Ni–C 6.1 per nm² at 1.92 Å", "structure": {"cell_A": [[2.833, 2.905, 0.0], [-2.833, 2.905, 0.0], [0.0, 0.0, 35.84]], "symbols": "W C W C W C W C W C W C W C W C W C W C Ni S Ni S Ni Ni S Ni S Ni Ni S Ni S Ni", "substrate_atoms": 20, "positions_from_the_learned_potential_A": [[2.83, 2.9, 6.7], [1.41, 1.45, 7.42], [-0.0, 1.45, 9.13], [-1.42, 2.9, 9.98], [-0.0, 0.0, 11.66], [1.42, 1.45, 12.5], [0.0, 1.45, 14.18], [-1.41, 2.91, 15.01], [2.82, 2.91, 16.7], [1.4, 1.45, 17.46], [-0.0, 2.9, 6.7], [1.41, 4.36, 7.42], [-0.0, 4.36, 9.13], [1.41, 2.9, 9.98], [0.0, 2.9, 11.66], [-1.42, 1.45, 12.5], [0.0, 4.36, 14.18], [1.41, 2.9, 15.01], [0.0, 2.92, 16.7], [-1.4, 1.45, 17.43], [2.0, 2.24, 29.01], [1.16, 4.28, 29.14], [-0.3, 2.9, 28.17], [1.13, 1.49, 27.15], [1.83, 3.7, 27.08], [1.84, 2.16, 25.16], [1.11, 4.34, 25.11], [-0.33, 2.89, 24.15], [1.12, 1.45, 23.16], [1.85, 3.61, 23.14], [1.85, 2.12, 21.16], [1.1, 4.27, 21.16], [-0.32, 2.82, 20.13], [1.06, 1.28, 19.24], [1.79, 3.58, 19.13]], "relaxed_positions_A": [[2.83, 2.9, 6.7], [1.41, 1.45, 7.42], [-0.0, 1.45, 9.13], [-1.42, 2.9, 9.98], [0.0, 0.0, 11.66], [1.42, 1.45, 12.5], [-0.0, 1.45, 14.17], [-1.41, 2.9, 15.01], [2.81, 2.92, 16.67], [1.4, 1.45, 17.43], [-0.0, 2.9, 6.7], [1.41, 4.36, 7.42], [-0.0, 4.36, 9.13], [1.41, 2.9, 9.98], [0.0, 2.9, 11.66], [-1.42, 1.45, 12.5], [-0.0, 4.35, 14.17], [1.41, 2.9, 15.01], [-0.0, 2.92, 16.68], [-1.42, 1.45, 17.39], [2.02, 2.26, 29.01], [1.18, 4.3, 29.14], [-0.28, 2.92, 28.17], [1.14, 1.51, 27.15], [1.85, 3.72, 27.07], [1.85, 2.18, 25.16], [1.12, 4.36, 25.11], [-0.31, 2.91, 24.14], [1.13, 1.47, 23.15], [1.85, 3.64, 23.13], [1.88, 2.15, 21.15], [1.14, 4.3, 21.14], [-0.3, 2.85, 20.11], [1.09, 1.31, 19.18], [1.81, 3.61, 19.11]], "largest_force_eV_per_A": 0.039}, "run_times": ["structure search with the learned potential PET-MAD and D3 (35 atoms): 90 s on 16 vCPUs (AMD EPYC).", "r²SCAN+rVV10 relaxation of a slab in our DFT code, 3 runs (15 to 35 atoms): 17 to 55 s each on 16 vCPUs (AMD EPYC).", "r²SCAN+rVV10 single point of a slab in our DFT code, 3 runs (15 to 35 atoms): 9 to 64 s each on 16 vCPUs (AMD EPYC, Intel Xeon)."]}